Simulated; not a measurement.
{"formula": "CaMg3(CO3)4", "space_group": "R32", "property": "infrared spectrum", "method": {"name": "r²SCAN, from the harmonic vibrations at Γ and the Born charges", "program": "dft", "known_error": "In our tests of r²SCAN on 200 measured infrared and Raman lines of 41 crystals, half of the frequencies were within 1.6% and nine in ten within 7%, soft ones worst, but no intensity was compared with a measurement."}, "notes": ["By symmetry, the optical modes are 7A1, seen in Raman spectra alone; 12A2, seen in infrared spectra alone; and 19E, seen in both Raman and infrared spectra.", "Only a few kinds of bond are examined in naming a mode's motion, so it may also stretch others.", "The lines are at their harmonic, transverse frequencies. Stability away from Γ wasn't calculated. Intensities are areas, averaged over directions and for a mole of the formula as it's written. A relative one has the largest as 100, and is null where symmetry forbids the line. Brackets give the direction of the field that is absorbed. Only the main shares of the kinetic energy are given.", "The remaining notes are on the crystal's structure and ground state.", "The gap in r²SCAN is typically 20 to 30% too narrow, by our tests."], "structure": {"cell": {"a": 9.507, "c": 7.773}, "sites": [["Ca", "3a", 0, 0, 0], ["Mg", "9d", 0.5438, 0, 0], ["C", "3b", 0, 0, 0.5], ["C", "9e", 0.4553, 0, 0.5], ["O", "9e", 0.5909, 0, 0.5], ["O", "9e", 0.8649, 0, 0.5], ["O", "18f", 0.0106, 0.2088, 0.1826]], "relaxed_in": "r²SCAN", "starting_structure": "a measured one from the Crystallography Open Database"}, "values": {"infrared_active_lines": 31, "strongest_line_cm-1": 1451, "its_intensity_km_per_mol": 7478, "total_intensity_km_per_mol": 14495, "highest_polar_longitudinal_frequency_cm-1": 1622, "lines": [{"frequency_cm-1": 62, "symmetry": "A2 (∥ c)", "relative_intensity": 0, "raman_active": false, "kinetic_energy": "O 64%, Ca 28%", "motion": "turns CO₃ groups"}, {"frequency_cm-1": 115, "symmetry": "E (⊥ c)", "relative_intensity": 1, "raman_active": true, "kinetic_energy": "O 51%, Ca 41%"}, {"frequency_cm-1": 156, "symmetry": "E (⊥ c)", "relative_intensity": 0, "raman_active": true, "kinetic_energy": "O 64%, Mg 23%", "motion": "shifts CO₃ groups"}, {"frequency_cm-1": 166, "symmetry": "A2 (∥ c)", "relative_intensity": 0, "raman_active": false, "kinetic_energy": "O 78%"}, {"frequency_cm-1": 171, "symmetry": "A1", "relative_intensity": null, "raman_active": true, "kinetic_energy": "O 59%, Mg 25%, C 16%", "motion": "shifts CO₃ groups"}, {"frequency_cm-1": 185, "symmetry": "E (⊥ c)", "relative_intensity": 0, "raman_active": true, "kinetic_energy": "O 69%", "motion": "shifts CO₃ groups"}, {"frequency_cm-1": 189, "symmetry": "A2 (∥ c)", "relative_intensity": 0, "raman_active": false, "kinetic_energy": "O 85%"}, {"frequency_cm-1": 210, "symmetry": "A2 (∥ c)", "relative_intensity": 2, "raman_active": false, "kinetic_energy": "O 63%, Mg 31%"}, {"frequency_cm-1": 233, "symmetry": "E (⊥ c)", "relative_intensity": 1, "raman_active": true, "kinetic_energy": "O 78%, Mg 18%", "motion": "turns CO₃ groups"}, {"frequency_cm-1": 246, "symmetry": "E (⊥ c)", "relative_intensity": 6, "raman_active": true, "kinetic_energy": "O 68%, Ca 16%"}, {"frequency_cm-1": 257, "symmetry": "A2 (∥ c)", "relative_intensity": 0, "raman_active": false, "kinetic_energy": "O 40%, Ca 26%, Mg 26%"}, {"frequency_cm-1": 276, "symmetry": "E (⊥ c)", "relative_intensity": 0, "raman_active": true, "kinetic_energy": "O 45%, Mg 43%"}, {"frequency_cm-1": 278, "symmetry": "A2 (∥ c)", "relative_intensity": 2, "raman_active": false, "kinetic_energy": "O 63%, Ca 23%"}, {"frequency_cm-1": 284, "symmetry": "E (⊥ c)", "relative_intensity": 4, "raman_active": true, "kinetic_energy": "O 81%"}, {"frequency_cm-1": 311, "symmetry": "A1", "relative_intensity": null, "raman_active": true, "kinetic_energy": "O 61%, Mg 39%", "motion": "turns CO₃ groups"}, {"frequency_cm-1": 321, "symmetry": "E (⊥ c)", "relative_intensity": 0, "raman_active": true, "kinetic_energy": "O 76%", "motion": "turns CO₃ groups"}, {"frequency_cm-1": 352, "symmetry": "A2 (∥ c)", "relative_intensity": 3, "raman_active": false, "kinetic_energy": "O 51%, Mg 40%", "motion": "stretches Mg–O"}, {"frequency_cm-1": 366, "symmetry": "E (⊥ c)", "relative_intensity": 12, "raman_active": true, "kinetic_energy": "O 53%, Mg 43%", "motion": "stretches Mg–O"}, {"frequency_cm-1": 385, "symmetry": "E (⊥ c)", "relative_intensity": 8, "raman_active": true, "kinetic_energy": "Mg 51%, O 42%", "motion": "stretches Mg–O"}, {"frequency_cm-1": 387, "symmetry": "A2 (∥ c)", "relative_intensity": 5, "raman_active": false, "kinetic_energy": "Mg 55%, O 39%", "motion": "stretches Mg–O"}, {"frequency_cm-1": 404, "symmetry": "E (⊥ c)", "relative_intensity": 6, "raman_active": true, "kinetic_energy": "Mg 55%, O 41%", "motion": "stretches Mg–O"}, {"frequency_cm-1": 416, "symmetry": "A1", "relative_intensity": null, "raman_active": true, "kinetic_energy": "O 61%, Mg 35%", "motion": "stretches Mg–O"}, {"frequency_cm-1": 698, "symmetry": "E (⊥ c)", "relative_intensity": 0, "raman_active": true, "kinetic_energy": "O 92%", "motion": "bends CO₃ groups"}, {"frequency_cm-1": 715, "symmetry": "A1", "relative_intensity": null, "raman_active": true, "kinetic_energy": "O 92%", "motion": "bends CO₃ groups"}, {"frequency_cm-1": 722, "symmetry": "E (⊥ c)", "relative_intensity": 0, "raman_active": true, "kinetic_energy": "O 91%", "motion": "bends CO₃ groups"}, {"frequency_cm-1": 730, "symmetry": "A2 (∥ c)", "relative_intensity": 0, "raman_active": false, "kinetic_energy": "O 91%", "motion": "bends CO₃ groups"}, {"frequency_cm-1": 745, "symmetry": "E (⊥ c)", "relative_intensity": 0, "raman_active": true, "kinetic_energy": "O 90%", "motion": "bends CO₃ groups"}, {"frequency_cm-1": 851, "symmetry": "A2 (∥ c)", "relative_intensity": 4, "raman_active": false, "kinetic_energy": "C 78%, O 22%", "motion": "bends CO₃ groups"}, {"frequency_cm-1": 867, "symmetry": "E (⊥ c)", "relative_intensity": 0, "raman_active": true, "kinetic_energy": "C 76%, O 24%", "motion": "bends CO₃ groups"}, {"frequency_cm-1": 878, "symmetry": "A2 (∥ c)", "relative_intensity": 1, "raman_active": false, "kinetic_energy": "C 77%, O 23%", "motion": "bends CO₃ groups"}, {"frequency_cm-1": 1115, "symmetry": "A1", "relative_intensity": null, "raman_active": true, "kinetic_energy": "O 100%", "motion": "stretches C–O symmetrically"}, {"frequency_cm-1": 1121, "symmetry": "E (⊥ c)", "relative_intensity": 0, "raman_active": true, "kinetic_energy": "O 100%", "motion": "stretches C–O symmetrically"}, {"frequency_cm-1": 1130, "symmetry": "A1", "relative_intensity": null, "raman_active": true, "kinetic_energy": "O 100%", "motion": "stretches C–O symmetrically"}, {"frequency_cm-1": 1451, "symmetry": "E (⊥ c)", "relative_intensity": 100, "raman_active": true, "kinetic_energy": "C 73%, O 27%", "motion": "stretches C–O antisymmetrically"}, {"frequency_cm-1": 1474, "symmetry": "E (⊥ c)", "relative_intensity": 7, "raman_active": true, "kinetic_energy": "C 72%, O 28%", "motion": "stretches C–O antisymmetrically"}, {"frequency_cm-1": 1488, "symmetry": "A1", "relative_intensity": null, "raman_active": true, "kinetic_energy": "C 73%, O 27%", "motion": "stretches C–O antisymmetrically"}, {"frequency_cm-1": 1496, "symmetry": "A2 (∥ c)", "relative_intensity": 0, "raman_active": false, "kinetic_energy": "C 72%, O 28%", "motion": "stretches C–O antisymmetrically"}, {"frequency_cm-1": 1512, "symmetry": "E (⊥ c)", "relative_intensity": 28, "raman_active": true, "kinetic_energy": "C 73%, O 27%", "motion": "stretches C–O antisymmetrically"}]}, "ground_state": {"method": "r²SCAN", "program": "dft", "energy_above_hull_meV_per_atom": 5, "magnetic_order": "none"}, "notes_on_the_results": {"notes": ["The Born charges, as means over directions and each element's atoms, are 2.42 for Ca, 2.27 for Mg, 2.21 for C and −1.51 for O. A line's dipole needn't follow from the mean Born charges, since their principal values run from 0.49 to 3.14 for C and from −2.49 to −0.83 for O."]}, "run_times": {"this_property": ["r²SCAN DFPT Γ-point phonons, permittivity and Born charges with their ground state (20 atoms, 54 k-points, further k-points of its own for the field's response): 31 s on 16 vCPUs (AMD EPYC)."]}}